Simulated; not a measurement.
{"formula": "MnPd3Ga2", "space_group": "P4/mmm", "property": "electric field gradients and quadrupole couplings", "method": {"name": "r²SCAN", "program": "our DFT code", "known_error": "In our tests on 74 crystals, none a known magnet or with a U, 83 quadrupole couplings lay typically 10% from the measured ones, but small ones can be far off, and in four salts with nearly degenerate d orbitals Fe's Mössbauer splittings were mostly 1.6 to 3 times too large."}, "notes": ["The gradients are for atoms at rest. Vzz is the tensor's principal value of largest size. A coupling is the size of eQVzz/h, for the isotope's tabulated quadrupole moment Q (Stone, IAEA, INDC(NDS)-0833, 2021). A site's number counts its element's sites in the structure's order.", "The gradients are those of the magnetic state, whose order, uneven filling of the orbitals or slight distortion can give a site a gradient or an asymmetry that the structure's symmetry forbids. Where it makes a site's atoms differ, the largest is given. An NQR line leaves out the hyperfine field of that order, which would split it.", "The remaining notes are on the crystal's structure and ground state.", "r²SCAN can give a metal moments that are too large, or that the real one lacks, and can choose the wrong order."], "caution": "Some of these results are doubtful; see the notes after them.", "structure": {"cell": {"a": 2.998, "c": 9.782}, "sites": [["Mn", "1a", 0, 0, 0], ["Pd", "1d", 0.5, 0.5, 0.5], ["Pd", "2h", 0.5, 0.5, 0.1792], ["Ga", "2g", 0, 0, 0.3357]], "relaxed_in": "r²SCAN", "starting_structure": "a calculated one from the Alexandria database"}, "values": {"sites": {"Mn": {"Vzz_1e21_V_per_m2": -0.78, "asymmetry": 0.0, "isotope": "55Mn", "quadrupole_coupling_size_MHz": 6.25, "highest_NQR_line_MHz": 1.88}, "Pd1": {"Vzz_1e21_V_per_m2": 1.82, "asymmetry": 0.0, "isotope": "105Pd", "quadrupole_coupling_size_MHz": 29.0, "highest_NQR_line_MHz": 8.71}, "Pd2": {"Vzz_1e21_V_per_m2": 1.32, "asymmetry": 0.0, "isotope": "105Pd", "quadrupole_coupling_size_MHz": 21.1, "highest_NQR_line_MHz": 6.32}, "Ga": {"Vzz_1e21_V_per_m2": -1.16, "asymmetry": 0.0, "Vzz_axis": "along c", "isotope": "69Ga", "quadrupole_coupling_size_MHz": 4.79, "highest_NQR_line_MHz": 2.4}}}, "ground_state": {"method": "r²SCAN", "program": "our DFT code", "energy_above_hull_meV_per_atom": 58, "magnetic_order": "antiferromagnetic"}, "notes_on_the_results": {"notes": ["By Löwdin's projections, Ga's p orbital along the axis of Vzz holds 0.83 electrons, and the two across it 0.74 each on average. These counts move charge from anions to cations, so they compare only between sites with like neighbours, and to about 0.03 electron. In our tests an imbalance of under 0.2 electron followed the gradient poorly.", "The gradient at Pd1 and Pd2 is what is left of large parts that cancel. In our repeats of gradients over 0.3 × 10²¹ V/m² that passed our other checks, our DFT code's and VASP's sizes differed by over a quarter at 3 of 36 sites of Pd and 12 of 55 of Pt.", "At Mn, Pd1 and Pd2, a coarser mesh of k-points may change the gradient by up to a quarter, or by 0.04 × 10²¹ V/m² where it is small."]}, "run_times": {"this_property": ["Our DFT code, r²SCAN single point with electric field gradients, 2 runs (12 atoms, spin-polarised): 19 s (576 k-points) and 27 s (1,125 k-points) on 16 vCPUs (Intel Xeon).", "Our DFT code, r²SCAN single point (12 atoms, 512 k-points, spin-polarised): 22 s on 16 vCPUs (Intel Xeon).", "Together these used 18 vCPU-minutes."]}}